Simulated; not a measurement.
{"formula": "TlOsH2Br8", "space_group": "C2/m", "property": "magnetic ground state among collinear orders", "method": {"name": "r²SCAN+rVV10", "program": "dft", "known_error": "On insulators without a U in our tests, it told rightly whether a magnet has a net moment or is an antiferromagnet in 124 of 135, missed measured ordered moments by 0.4 μB on average, and gave an order to 9 of 22 that really have none. Its competing phases and elements may have used any of our builds. Put on one zero, their energies agreed within 0.13 meV per atom in nine of ten, but about one magnetic run in fifty ended in another state."}, "notes": ["The moments are spins alone, and a site's is that within a sphere whose radius is about 0.4 of its atom's shortest bond. That holds only a third to three quarters of a 4d or 5d ion's spin.", "A label such as Br1 counts that element's sites, in the structure's order.", "The values with spin–orbit coupling rest on a further run, with no atom moved and the spins started along c. All the others leave it out.", "Without a U, the gap in r²SCAN+rVV10 of a compound with moments on an open d shell can be several times too narrow.", "The magnetic orders were compared without spin–orbit coupling, which is strong on Os, and can change which is lowest."], "caution": "Some of these results are doubtful; see the notes after them.", "values": {"magnetic_order": "antiferromagnetic", "kind_of_order_is_decided_in_this_method": true, "net_moment_μB_per_formula_unit": 0.0, "site_moments_μB": {"Os": [1.57, -1.57], "Br1": [0.07, -0.07], "Br3": [0.07, -0.07]}, "with_spin_orbit": {"sizes_of_spin_moments_μB": {"Os": 1.47}}, "without_it_on_the_same_k_points": {"sizes_of_spin_moments_μB": {"Os": 1.57}}, "list_of_orders": [{"order": "the ground state's order (spins opposed in all of the Os–Os pairs at 6.48 Å and all at 8.78 Å)", "energy_meV_per_magnetic_atom": -63}, {"order": "spins opposed in half of the Os–Os pairs at 6.48 Å and all at 8.78 Å", "energy_meV_per_magnetic_atom": -57}, {"order": "spins opposed in all of the Os–Os pairs at 6.48 Å and none at 8.78 Å", "energy_meV_per_magnetic_atom": -39}, {"order": "spins opposed in half of the Os–Os pairs at 6.48 Å and none at 8.78 Å", "energy_meV_per_magnetic_atom": -33}, {"order": "parallel spins", "energy_meV_per_magnetic_atom": 0}]}, "structure": {"cell": {"a": 10.64, "b": 7.278, "c": 8.748, "beta": 99.06}, "sites": [["Tl", "2a", 0, 0, 0], ["Os", "2c", 0, 0, 0.5], ["H", "4i", 0.2818, 0, 0.7828], ["Br", "4i", 0.2323, 0, 0.5133], ["Br", "4i", 0.3151, 0, 0.9509], ["Br", "8j", 0.0188, 0.2422, 0.6999]], "relaxed_in": "r²SCAN+rVV10", "starting_structure": "a calculated one from the Alexandria database"}, "ground_state": {"method": "r²SCAN+rVV10", "program": "dft", "energy_above_hull_meV_per_atom": 19}, "notes_on_the_results": {"notes": ["By their coarse meshes of k-points, the list's energies can be several meV off.", "The crystal's relaxation began in space group P-1 with 12 atoms in the primitive cell, and ended within 0.03 Å of the higher symmetry of space group C2/m.", "Spins are opposed in all of the Os–Os pairs at 6.45 Å and in none at 7.28 Å. With its spins parallel, the net moment is 3.00 μB per formula unit, which counts the spin outside the spheres too.", "This is the lowest state found from 11 collinear starts. The list's distances and energies, per Os, are from rougher runs with fewer k-points, on the structure relaxed from parallel spins. With the two compared states relaxed and with the full k-points, this state lies 65 meV per Os below parallel spins. The list leaves out further states, from −30 up."]}}